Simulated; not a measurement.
{"formula": "SrMgSbF", "space_group": "P4/nmm", "property": "phonon spectrum", "method": {"name": "harmonic phonons by finite displacements in r²SCAN", "program": "The DFT code for the forces and phonopy 4.13 for the interpolation, with our own scripts for the force constants and sums", "known_error": "In our tests of r²SCAN on insulators without moments, the highest optical frequency at Γ, without any longitudinal shift, was typically 1.3% from the measured one (91 crystals) and the entropy at 298 K 1.2% (62), with nine in ten within about 6 and 4%, but one soft polar mode was 30% too low."}, "notes": ["The force constants are from frozen waves at 8 distinct wavevectors, on a superlattice that is at least 12 Å across.", "The LO–TO splitting is from Born charges and ε∞ found by perturbation theory with r²SCAN.", "The optical frequencies at Γ are without the shift of the longitudinal modes.", "The sums over the modes are given whether or not the crystal survives to each temperature, and leave out anharmonicity and thermal expansion.", "An instability between the calculated wavevectors could be missed, as could a weak one to a uniform strain.", "The Debye temperature is that of a Debye spectrum with the same mean frequency, and can lie far from the usual one, which rests on the sound waves.", "The dispersion's lines are in the reciprocal axes of the conventional cell, and run from Γ up to the wave that doubles the primitive cell. A point with * is interpolated, which is least sure for the lowest branches, and can make a real mode imaginary. At ζ = 0 the longitudinal modes have their shift for that direction.", "The values leave out spin–orbit coupling.", "The remaining notes are on the crystal's structure and ground state.", "The gap in r²SCAN is typically 20 to 30% too narrow, by our tests.", "With spin–orbit coupling a gap in r²SCAN is usually too narrow, so it needn't be nearer the real one than the gap without."], "structure": {"origin_choice": 2, "cell": {"a": 4.467, "c": 9.442}, "sites": [["Sr", "2c", 0.25, 0.25, 0.3725], ["Mg", "2a", 0.75, 0.25, 0], ["Sb", "2c", 0.25, 0.25, 0.8121], ["F", "2b", 0.75, 0.25, 0.5]], "relaxed_in": "r²SCAN", "starting_structure": "a calculated one from the Alexandria database"}, "values": {"has_imaginary_modes": false, "highest_frequency_cm-1": 325, "optical_frequencies_at_gamma_cm-1": [66, 66, 82, 93, 93, 114, 114, 123, 143, 203, 203, 205, 208, 208, 212, 231, 239, 239, 279, 279, 304], "highest_longitudinal_frequency_at_gamma_cm-1": 324, "frequencies_at_zone_boundary_cm-1": {"Z": [41, 41, 43, 43, 57, 71, 101, 101, 110, 110, 136, 141, 204, 204, 206, 208, 208, 211, 239, 239, 279, 279, 300, 324], "X": [63, 63, 76, 76, 85, 85, 91, 91, 123, 123, 145, 145, 213, 213, 220, 220, 226, 226, 244, 244, 247, 247, 281, 281], "R": [70, 70, 73, 73, 78, 78, 90, 90, 126, 126, 146, 146, 213, 213, 220, 220, 226, 226, 243, 243, 247, 247, 284, 284], "M": [75, 75, 90, 90, 95, 95, 110, 110, 123, 123, 158, 158, 181, 181, 189, 189, 209, 209, 222, 222, 265, 265, 325, 325], "A": [78, 78, 92, 92, 94, 94, 107, 107, 124, 124, 156, 156, 181, 181, 189, 189, 212, 212, 221, 221, 267, 267, 321, 321]}, "dispersion_cm-1": {"(ζ, 0, 0)": {"ζ = 0": [0, 0, 0, 66, 74, 82, 93, 93, 114, 114, 123, 143, 203, 205, 207, 208, 212, 231, 239, 239, 263, 279, 279, 304], "ζ = 1/8*": [22, 24, 39, 69, 74, 77, 93, 101, 112, 120, 126, 139, 204, 205, 210, 211, 213, 226, 237, 241, 264, 273, 277, 300], "ζ = 1/4*": [43, 48, 69, 71, 73, 76, 92, 106, 114, 131, 132, 133, 207, 208, 211, 219, 220, 225, 233, 243, 256, 268, 271, 295], "ζ = 3/8*": [61, 65, 67, 70, 83, 87, 87, 99, 121, 126, 141, 142, 212, 213, 216, 216, 227, 232, 236, 238, 246, 261, 273, 289], "ζ = 1/2": [63, 63, 76, 76, 85, 85, 91, 91, 123, 123, 145, 145, 213, 213, 220, 220, 226, 226, 244, 244, 247, 247, 281, 281]}, "(ζ, ζ, 0)": {"ζ = 0": [0, 0, 0, 66, 74, 82, 93, 93, 114, 114, 123, 143, 203, 205, 207, 208, 212, 231, 239, 239, 263, 279, 279, 304], "ζ = 1/8*": [33, 35, 51, 70, 74, 77, 99, 102, 115, 121, 128, 136, 199, 202, 211, 212, 221, 224, 233, 245, 267, 270, 271, 301], "ζ = 1/4": [61, 62, 67, 78, 79, 93, 108, 111, 114, 128, 137, 141, 191, 197, 210, 216, 216, 219, 236, 243, 243, 257, 290, 308], "ζ = 3/8*": [67, 74, 82, 85, 89, 104, 110, 110, 119, 124, 152, 152, 184, 192, 198, 199, 209, 215, 220, 224, 259, 265, 314, 319], "ζ = 1/2": [75, 75, 90, 90, 95, 95, 110, 110, 123, 123, 158, 158, 181, 181, 189, 189, 209, 209, 222, 222, 265, 265, 325, 325]}, "(0, 0, ζ)": {"ζ = 0": [0, 0, 0, 66, 66, 93, 93, 105, 114, 114, 123, 143, 203, 203, 205, 208, 208, 212, 239, 239, 279, 279, 299, 324], "ζ = 1/8*": [11, 11, 16, 64, 64, 94, 94, 100, 114, 114, 126, 143, 203, 203, 205, 208, 208, 212, 239, 239, 279, 279, 299, 324], "ζ = 1/4*": [22, 22, 32, 58, 58, 91, 97, 97, 113, 113, 131, 142, 203, 203, 205, 208, 208, 211, 239, 239, 279, 279, 299, 324], "ζ = 3/8*": [32, 32, 47, 51, 51, 79, 100, 100, 111, 111, 134, 142, 204, 204, 206, 208, 208, 211, 239, 239, 279, 279, 300, 324], "ζ = 1/2": [41, 41, 43, 43, 57, 71, 101, 101, 110, 110, 136, 141, 204, 204, 206, 208, 208, 211, 239, 239, 279, 279, 300, 324]}}, "density_of_states": {"bin_width_cm-1": 20, "percent_of_modes": [0, 1, 3, 12, 10, 8, 9, 5, 0, 5, 17, 9, 7, 5, 3, 3, 0]}, "mean_frequency_cm-1": 167, "mean_frequency_by_element_cm-1": {"Sr": 109, "Mg": 233, "Sb": 106, "F": 219}, "debye_temperature_of_the_mean_frequency_K": 320, "widest_gap_cm-1": 23, "branch_groups": [{"branches": 12, "range_cm-1": [0, 158], "kinetic_energy_percent": {"Sr": 47, "Sb": 46}}, {"branches": 12, "range_cm-1": [181, 325], "kinetic_energy_percent": {"F": 47, "Mg": 46}}], "zero_point_energy_meV_per_atom": 31.0, "vibrational_free_energy_meV_per_atom": {"50 K": 30, "100 K": 26, "200 K": 6, "298 K": -24, "600 K": -161, "1000 K": -402}, "vibrational_entropy_J_per_K_mol_atoms": {"50 K": 4.0, "100 K": 12.1, "200 K": 25.3, "298 K": 34.4, "600 K": 51.2, "1000 K": 63.9}, "isochoric_heat_capacity_J_per_K_mol_atoms": {"50 K": 7.6, "100 K": 15.8, "200 K": 21.8, "298 K": 23.4, "600 K": 24.5, "1000 K": 24.8}, "isochoric_specific_heat_at_298_K_J_per_g_K": 0.371, "mean_on_site_force_constant_N_per_m": {"Sr": 71, "Mg": 83, "Sb": 97, "F": 56}, "rms_displacement_along_one_axis_at_298_K_Å": {"Sr": 0.11, "Mg": 0.108, "Sb": 0.099, "F": 0.114}, "rms_displacement_along_one_axis_at_0_K_Å": {"Sr": 0.046, "Mg": 0.059, "Sb": 0.04, "F": 0.066}, "rms_displacement_by_axis_at_298_K_Å": {"Sr": {"c": 0.119, "perpendicular to c": 0.105}, "Mg": {"c": 0.124, "perpendicular to c": 0.099}, "Sb": {"c": 0.102, "perpendicular to c": 0.097}, "F": {"c": 0.115, "perpendicular to c": 0.114}}}, "ground_state": {"method": "r²SCAN", "program": "dft", "energy_above_hull_meV_per_atom": 24, "magnetic_order": "none"}, "notes_on_the_results": {"notes": ["The zone's boundary is listed only where a wave doubles the cell. The softest mode there has 81% of its kinetic energy on Sb and 18% on Mg, and moves the atoms mostly perpendicular to c."]}, "run_times": {"this_property": ["r²SCAN single point, 9 runs (8 atoms, 128 k-points): 10 to 21 s each on 4 vCPUs (AMD EPYC), summing to 2.9 min.", "r²SCAN single point, 24 runs: from 9 s (16 atoms, 64 k-points) to 39 s (32 atoms, 32 k-points) on 16 vCPUs (AMD EPYC), summing to 7.9 min.", "r²SCAN DFPT permittivity and Born charges with their ground state (8 atoms, 72 k-points, 200-point k-mesh for the density and further k-points of its own for the field's response): 97 s on 4 vCPUs (AMD EPYC).", "phonopy, phonon spectrum and thermal properties from given force constants (8 atoms): 2 s on 4 vCPUs (Intel Xeon).", "phonopy, phonon density of states from given force constants (8 atoms): 1 s on 4 vCPUs (Intel Xeon).", "phonopy, phonon dispersion from given force constants (8 atoms): 2 s on 4 vCPUs (Intel Xeon).", "Together these used 2.4 vCPU-hours."]}}